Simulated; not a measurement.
{"material": "monolayer PdS₂ on MoSi₂(110)", "family": "contacts to monolayer semiconductors", "design": {"channel": "PdS2", "contact": "MoSi2", "face": null}, "system": "monolayer PdS₂ on MoSi₂(110)", "channel": "PdS₂", "contact": "MoSi₂", "contact_structure": "C11b", "contact_face": "(110)", "method": "One unstrained sheet on a slab of the contact, relaxed in r²SCAN+rVV10 by our DFT code, with 0.1 eV of Gaussian smearing, from a structure that the learned potential PET-MAD had chosen and relaxed. The free sheet's HSE06 band edges, with spin–orbit shifts from r²SCAN in VASP, are placed by the electrostatic potential at the sheet's innermost atoms. The values are the cells' weighted mean.", "check_against_measurements": {"summary": "Against published spectra of 18 monolayers on clean conductors (such as those of Bruix et al.), hole barriers were 0.20 eV off (root mean square, and 0.64 at worst), and the change from one channel to another 0.13 eV off, while three monolayer transistors' electron barriers (Xing et al. and Liu et al.) were 0.16 to 0.63 eV under the calculated ones. The change from one contact to another is much less sure: in those spectra it was 0.23 eV off, no better than predicting no change (0.20), and in devices, mostly of thicker flakes that were calculated as one sheet, it was 0.34 eV off against 0.42, a gain that rests on one laboratory's series, with only 5 of 14 large calculated changes measured at half their size or more. One more measured contact gave no result, as its relaxation didn't settle. A later comparison, with one spectrum each of MoSSe, WSSe, PtTe₂, phosphorene, arsenene and PbI₂ (such as that of Sakano et al.), was worse: their hole barriers were 0.38 eV off (0.73 for phosphorene), and a change of channel 0.41 eV, against 0.73 for predicting none. Beyond those, only the dichalcogenides of Mo and W, PtSe₂, InSe and GaSe were compared. The other properties, the metallic compounds and most of the other contacts weren't.", "properties": {"electron barrier": {"bar": "missed, with an error of 0.23 eV in a change of contact in spectra, against 0.20 for predicting no change, though it met the bar in devices and, over all the spectra, for a change of channel", "least_change_taken_as_resolved": "0.45 eV"}, "hole barrier": {"bar": "missed, with an error of 0.23 eV in a change of contact in spectra, against 0.20 for predicting no change, though it met the bar in devices and, over all the spectra, for a change of channel", "least_change_taken_as_resolved": "0.45 eV"}}, "failed": {"a barrier's change between two contacts, against spectra": "an error in a change of 0.23 eV, against a bar of 0.40 and 0.20 for predicting no change, though it beat that against devices"}}, "limits": "This is an ideal, clean and static contact to an undoped sheet, unlike a metal that is evaporated straight onto one. The free sheet's edges are moved rigidly, which leaves out the contact's screening of the gap and the mixing of their states. Barriers read from transistors can be far lower. Only pure Fe, Co and Ni have spin, and no charge density wave is looked for, though a contact's free top layer can relax into one. The sheet can shift one thin slab's work function by up to about 0.3 eV.", "caution": "Some of these results are doubtful; see the notes after them.", "definitions": "The electron barrier is the sheet's conduction edge less the Fermi level, and the hole barrier the Fermi level less its valence edge. The spacing is between the two facing planes of atoms. The work of separation parts the two without letting either relax.", "free_sheet": {"structure": "pentagonal", "lattice_A": [5.407, 5.526], "ionisation_energy_eV": 6.224, "electron_affinity_eV": 3.987}, "values": {"electron_barrier_eV": 0.704, "hole_barrier_eV": 1.533, "work_function_of_slab_underside_eV": 4.169, "vacuum_level_change_on_adding_sheet_eV": 0.877, "rigid_work_of_separation_J_per_m2": 1.595, "spacing_between_outer_planes_A": 2.301}, "cells": [{"contact_thickness": "4 planes", "contact_strains": [0.0292, -0.0132], "area_A2": 89.64, "weight": 0.5, "values": {"electron_barrier_eV": 0.708, "hole_barrier_eV": 1.529, "work_function_of_slab_underside_eV": 4.183, "vacuum_level_change_on_adding_sheet_eV": 0.868, "rigid_work_of_separation_J_per_m2": 1.582, "spacing_between_outer_planes_A": 2.3}, "largest_force_eV_per_A": 0.029, "structure_from_learned_potential": {"cell_A": [[5.407, 5.526, 0.0], [-10.814, 5.526, 0.0], [0.0, 0.0, 24.637]], "symbols": ["S", "S", "Pd", "Pd", "S", "S", "S", "S", "Pd", "Pd", "S", "S", "S", "S", "Pd", "Pd", "S", "S", "Mo", "Mo", "Mo", "Mo", "Mo", "Si", "Si", "Si", "Si", "Si", "Si", "Si", "Si", "Si", "Si", "Mo", "Mo", "Mo", "Mo", "Mo", "Si", "Si", "Si", "Si", "Si", "Si", "Si", "Si", "Si", "Si", "Mo", "Mo", "Mo", "Mo", "Mo", "Si", "Si", "Si", "Si", "Si", "Si", "Si", "Si", "Si", "Si", "Mo", "Mo", "Mo", "Mo", "Mo", "Si", "Si", "Si", "Si", "Si", "Si", "Si", "Si", "Si", "Si"], "positions_A": [[-6.657, 5.704, 17.525], [-5.088, 8.424, 17.637], [-4.55, 6.31, 16.752], [-1.792, 9.132, 16.758], [-4.031, 9.639, 16.309], [-2.443, 7.048, 16.084], [-1.181, 0.178, 17.471], [0.334, 2.941, 17.295], [0.912, 0.787, 16.642], [3.645, 3.549, 16.824], [1.499, 4.215, 16.129], [3.195, 1.387, 16.084], [-1.313, 5.707, 17.254], [0.354, 8.479, 17.41], [0.844, 6.336, 16.805], [3.632, 9.076, 16.527], [1.473, 9.65, 16.066], [3.003, 6.864, 16.21], [1.1, 4.403, 13.729], [0.043, -0.003, 13.69], [-2.16, 7.677, 13.746], [-3.295, 3.382, 13.782], [-6.545, 6.638, 13.772], [2.911, 6.276, 13.8], [1.762, 1.878, 13.66], [-5.828, 4.086, 13.71], [-1.394, 5.138, 13.707], [-4.682, 8.47, 13.737], [-0.72, 2.565, 13.738], [3.635, 3.695, 13.727], [-4.036, 5.919, 13.682], [0.355, 6.968, 13.785], [-8.285, 4.742, 13.684], [2.704, 2.763, 11.505], [-3.785, 9.394, 11.505], [-0.541, 6.079, 11.505], [-1.622, 1.658, 11.505], [-4.866, 4.974, 11.505], [4.516, 4.616, 11.51], [-7.379, 5.721, 11.51], [-4.135, 2.405, 11.51], [0.19, 3.51, 11.51], [-3.054, 6.826, 11.51], [0.891, 0.91, 11.51], [-5.598, 7.542, 11.51], [-2.353, 4.226, 11.51], [1.972, 5.331, 11.51], [-1.272, 8.647, 11.51], [-6.488, 6.631, 9.266], [-2.163, 7.736, 9.266], [1.081, 4.421, 9.266], [0.0, 0.0, 9.266], [-3.244, 3.316, 9.266], [-4.676, 8.484, 9.229], [-5.757, 4.063, 9.229], [2.894, 6.273, 9.229], [1.813, 1.853, 9.229], [-1.432, 5.168, 9.229], [-8.301, 4.779, 9.229], [-3.975, 5.884, 9.229], [-0.731, 2.568, 9.229], [-7.22, 9.2, 9.229], [0.35, 6.989, 9.229], [-4.866, 4.974, 7.078], [-0.541, 6.079, 7.078], [2.704, 2.763, 7.078], [-3.785, 9.394, 7.078], [-1.622, 1.658, 7.078], [-3.054, 6.826, 7.0], [-4.135, 2.405, 7.0], [4.516, 4.616, 7.0], [-7.379, 5.721, 7.0], [0.19, 3.51, 7.0], [-1.272, 8.647, 7.0], [-2.353, 4.226, 7.0], [0.891, 0.91, 7.0], [-5.598, 7.542, 7.0], [1.972, 5.331, 7.0]]}, "structure_after_dft": {"cell_A": [[5.407, 5.526, 0.0], [-10.814, 5.526, 0.0], [0.0, 0.0, 24.637]], "symbols": ["S", "S", "Pd", "Pd", "S", "S", "S", "S", "Pd", "Pd", "S", "S", "S", "S", "Pd", "Pd", "S", "S", "Mo", "Mo", "Mo", "Mo", "Mo", "Si", "Si", "Si", "Si", "Si", "Si", "Si", "Si", "Si", "Si", "Mo", "Mo", "Mo", "Mo", "Mo", "Si", "Si", "Si", "Si", "Si", "Si", "Si", "Si", "Si", "Si", "Mo", "Mo", "Mo", "Mo", "Mo", "Si", "Si", "Si", "Si", "Si", "Si", "Si", "Si", "Si", "Si", "Mo", "Mo", "Mo", "Mo", "Mo", "Si", "Si", "Si", "Si", "Si", "Si", "Si", "Si", "Si", "Si"], "positions_A": [[-6.656, 5.501, 17.489], [-5.127, 8.171, 17.711], [-4.518, 6.118, 16.842], [-1.718, 8.949, 16.681], [-3.771, 9.616, 15.57], [-2.422, 6.838, 16.197], [-1.066, -0.076, 17.424], [0.408, 2.74, 17.321], [0.944, 0.618, 16.464], [3.721, 3.36, 16.723], [1.542, 4.061, 16.11], [3.26, 1.246, 15.987], [-1.29, 5.526, 17.418], [0.382, 8.29, 17.473], [0.876, 6.139, 16.863], [3.682, 8.895, 16.666], [1.552, 9.49, 16.096], [3.031, 6.681, 16.338], [1.092, 4.408, 13.737], [0.015, 0.032, 13.667], [-2.104, 7.615, 13.784], [-3.31, 3.38, 13.773], [-6.534, 6.622, 13.718], [2.943, 6.274, 13.929], [1.765, 1.871, 13.697], [-5.815, 4.076, 13.737], [-1.393, 5.109, 13.7], [-4.729, 8.444, 13.783], [-0.728, 2.543, 13.772], [3.626, 3.725, 13.768], [-4.048, 5.9, 13.737], [0.391, 6.93, 13.775], [-8.272, 4.809, 13.666], [2.704, 2.763, 11.513], [-3.785, 9.394, 11.513], [-0.541, 6.079, 11.513], [-1.622, 1.658, 11.513], [-4.866, 4.974, 11.513], [4.516, 4.616, 11.52], [-7.379, 5.721, 11.52], [-4.135, 2.405, 11.52], [0.19, 3.51, 11.52], [-3.054, 6.826, 11.52], [0.891, 0.91, 11.52], [-5.598, 7.542, 11.52], [-2.353, 4.226, 11.52], [1.972, 5.331, 11.52], [-1.272, 8.647, 11.52], [-6.488, 6.631, 9.274], [-2.163, 7.736, 9.274], [1.081, 4.421, 9.274], [0.0, 0.0, 9.274], [-3.244, 3.316, 9.274], [-4.676, 8.484, 9.238], [-5.757, 4.063, 9.238], [2.894, 6.273, 9.238], [1.813, 1.853, 9.238], [-1.432, 5.168, 9.238], [-8.301, 4.779, 9.238], [-3.975, 5.884, 9.238], [-0.731, 2.568, 9.238], [-7.22, 9.2, 9.238], [0.35, 6.989, 9.238], [-4.866, 4.974, 7.08], [-0.541, 6.079, 7.08], [2.704, 2.763, 7.08], [-3.785, 9.394, 7.08], [-1.622, 1.658, 7.08], [-3.054, 6.826, 7.012], [-4.135, 2.405, 7.012], [4.516, 4.616, 7.012], [-7.379, 5.721, 7.012], [0.19, 3.51, 7.012], [-1.272, 8.647, 7.012], [-2.353, 4.226, 7.012], [0.891, 0.91, 7.012], [-5.598, 7.542, 7.012], [1.972, 5.331, 7.012]]}}, {"contact_thickness": "5 planes", "contact_strains": [0.0292, -0.0132], "area_A2": 89.64, "weight": 0.5, "values": {"electron_barrier_eV": 0.7, "hole_barrier_eV": 1.537, "work_function_of_slab_underside_eV": 4.155, "vacuum_level_change_on_adding_sheet_eV": 0.886, "rigid_work_of_separation_J_per_m2": 1.608, "spacing_between_outer_planes_A": 2.301}, "largest_force_eV_per_A": 0.034, "structure_from_learned_potential": {"cell_A": [[5.407, 5.526, 0.0], [-10.814, 5.526, 0.0], [0.0, 0.0, 26.899]], "symbols": ["S", "S", "Pd", "Pd", "S", "S", "S", "S", "Pd", "Pd", "S", "S", "S", "S", "Pd", "Pd", "S", "S", "Mo", "Mo", "Mo", "Mo", "Mo", "Si", "Si", "Si", "Si", "Si", "Si", "Si", "Si", "Si", "Si", "Mo", "Mo", "Mo", "Mo", "Mo", "Si", "Si", "Si", "Si", "Si", "Si", "Si", "Si", "Si", "Si", "Mo", "Mo", "Mo", "Mo", "Mo", "Si", "Si", "Si", "Si", "Si", "Si", "Si", "Si", "Si", "Si", "Mo", "Mo", "Mo", "Mo", "Mo", "Si", "Si", "Si", "Si", "Si", "Si", "Si", "Si", "Si", "Si", "Mo", "Mo", "Mo", "Mo", "Mo", "Si", "Si", "Si", "Si", "Si", "Si", "Si", "Si", "Si", "Si"], "positions_A": [[-10.947, 15.748, 19.518], [-9.196, 18.515, 19.797], [-8.78, 16.37, 19.106], [-6.01, 19.124, 18.767], [-8.181, 19.682, 18.341], [-6.641, 16.902, 18.457], [-5.416, 10.275, 19.899], [-3.901, 12.955, 19.874], [-3.326, 10.845, 19.033], [-0.552, 13.658, 19.319], [-2.709, 14.212, 18.732], [-1.222, 11.638, 18.389], [-5.4, 15.733, 19.696], [-3.905, 18.524, 19.568], [-3.293, 16.378, 18.952], [-0.559, 19.114, 19.005], [-2.747, 19.776, 18.379], [-1.01, 16.913, 18.367], [1.116, 4.417, 15.951], [-0.062, -0.003, 16.034], [-2.205, 7.806, 16.044], [-3.216, 3.31, 15.987], [-6.483, 6.57, 15.99], [2.848, 6.298, 15.952], [1.813, 1.84, 16.004], [-5.718, 4.049, 15.993], [-1.412, 5.186, 16.058], [-4.744, 8.505, 15.982], [-0.687, 2.585, 16.001], [3.605, 3.614, 15.968], [-3.967, 5.872, 16.053], [0.374, 7.002, 15.996], [-8.362, 4.82, 15.964], [2.704, 2.763, 13.764], [-3.785, 9.394, 13.764], [-0.541, 6.079, 13.764], [-1.622, 1.658, 13.764], [-4.866, 4.974, 13.764], [4.516, 4.616, 13.778], [-7.379, 5.721, 13.778], [-4.135, 2.405, 13.778], [0.19, 3.51, 13.778], [-3.054, 6.826, 13.778], [0.891, 0.91, 13.778], [-5.598, 7.542, 13.778], [-2.353, 4.226, 13.778], [1.972, 5.331, 13.778], [-1.272, 8.647, 13.778], [-6.488, 6.631, 11.518], [-2.163, 7.736, 11.518], [1.081, 4.421, 11.518], [0.0, 0.0, 11.518], [-3.244, 3.316, 11.518], [-4.676, 8.484, 11.502], [-5.757, 4.063, 11.502], [2.894, 6.273, 11.502], [1.813, 1.853, 11.502], [-1.432, 5.168, 11.502], [-8.301, 4.779, 11.502], [-3.975, 5.884, 11.502], [-0.731, 2.568, 11.502], [-7.22, 9.2, 11.502], [0.35, 6.989, 11.502], [-4.866, 4.974, 9.271], [-0.541, 6.079, 9.271], [2.704, 2.763, 9.271], [-3.785, 9.394, 9.271], [-1.622, 1.658, 9.271], [-3.054, 6.826, 9.237], [-4.135, 2.405, 9.237], [4.516, 4.616, 9.237], [-7.379, 5.721, 9.237], [0.19, 3.51, 9.237], [-1.272, 8.647, 9.237], [-2.353, 4.226, 9.237], [0.891, 0.91, 9.237], [-5.598, 7.542, 9.237], [1.972, 5.331, 9.237], [-3.244, 3.316, 7.083], [1.081, 4.421, 7.083], [-6.488, 6.631, 7.083], [-2.163, 7.736, 7.083], [0.0, 0.0, 7.083], [-1.432, 5.168, 7.0], [2.894, 6.273, 7.0], [-4.676, 8.484, 7.0], [-5.757, 4.063, 7.0], [-9.001, 7.379, 7.0], [0.35, 6.989, 7.0], [-0.731, 2.568, 7.0], [-8.301, 4.779, 7.0], [-3.975, 5.884, 7.0], [3.594, 3.674, 7.0]]}, "structure_after_dft": {"cell_A": [[5.407, 5.526, 0.0], [-10.814, 5.526, 0.0], [0.0, 0.0, 26.899]], "symbols": ["S", "S", "Pd", "Pd", "S", "S", "S", "S", "Pd", "Pd", "S", "S", "S", "S", "Pd", "Pd", "S", "S", "Mo", "Mo", "Mo", "Mo", "Mo", "Si", "Si", "Si", "Si", "Si", "Si", "Si", "Si", "Si", "Si", "Mo", "Mo", "Mo", "Mo", "Mo", "Si", "Si", "Si", "Si", "Si", "Si", "Si", "Si", "Si", "Si", "Mo", "Mo", "Mo", "Mo", "Mo", "Si", "Si", "Si", "Si", "Si", "Si", "Si", "Si", "Si", "Si", "Mo", "Mo", "Mo", "Mo", "Mo", "Si", "Si", "Si", "Si", "Si", "Si", "Si", "Si", "Si", "Si", "Mo", "Mo", "Mo", "Mo", "Mo", "Si", "Si", "Si", "Si", "Si", "Si", "Si", "Si", "Si", "Si"], "positions_A": [[-11.02, 15.479, 19.681], [-9.348, 18.243, 19.742], [-8.853, 16.093, 19.135], [-6.047, 18.847, 18.933], [-8.177, 19.441, 18.363], [-6.697, 16.632, 18.612], [-5.574, 9.93, 19.752], [-4.045, 12.596, 19.982], [-3.434, 10.545, 19.111], [-0.634, 13.378, 18.951], [-2.686, 14.044, 17.843], [-1.339, 11.268, 18.463], [-5.388, 15.401, 19.695], [-3.914, 18.22, 19.587], [-3.38, 16.097, 18.729], [-0.604, 18.838, 18.992], [-2.782, 19.542, 18.377], [-1.061, 16.725, 18.251], [1.095, 4.454, 15.931], [-0.047, -0.006, 15.982], [-2.23, 7.802, 16.038], [-3.233, 3.303, 16.0], [-6.431, 6.51, 16.043], [2.844, 6.293, 15.964], [1.76, 1.816, 16.054], [-5.72, 4.007, 15.968], [-1.381, 5.171, 16.198], [-4.736, 8.497, 16.006], [-0.699, 2.621, 16.039], [3.622, 3.703, 15.94], [-3.935, 5.826, 16.042], [0.353, 6.965, 16.039], [-8.375, 4.796, 16.006], [2.704, 2.763, 13.779], [-3.785, 9.394, 13.779], [-0.541, 6.079, 13.779], [-1.622, 1.658, 13.779], [-4.866, 4.974, 13.779], [4.516, 4.616, 13.786], [-7.379, 5.721, 13.786], [-4.135, 2.405, 13.786], [0.19, 3.51, 13.786], [-3.054, 6.826, 13.786], [0.891, 0.91, 13.786], [-5.598, 7.542, 13.786], [-2.353, 4.226, 13.786], [1.972, 5.331, 13.786], [-1.272, 8.647, 13.786], [-6.488, 6.631, 11.526], [-2.163, 7.736, 11.526], [1.081, 4.421, 11.526], [0.0, 0.0, 11.526], [-3.244, 3.316, 11.526], [-4.676, 8.484, 11.523], [-5.757, 4.063, 11.523], [2.894, 6.273, 11.523], [1.813, 1.853, 11.523], [-1.432, 5.168, 11.523], [-8.301, 4.779, 11.523], [-3.975, 5.884, 11.523], [-0.731, 2.568, 11.523], [-7.22, 9.2, 11.523], [0.35, 6.989, 11.523], [-4.866, 4.974, 9.283], [-0.541, 6.079, 9.283], [2.704, 2.763, 9.283], [-3.785, 9.394, 9.283], [-1.622, 1.658, 9.283], [-3.054, 6.826, 9.249], [-4.135, 2.405, 9.249], [4.516, 4.616, 9.249], [-7.379, 5.721, 9.249], [0.19, 3.51, 9.249], [-1.272, 8.647, 9.249], [-2.353, 4.226, 9.249], [0.891, 0.91, 9.249], [-5.598, 7.542, 9.249], [1.972, 5.331, 9.249], [-3.244, 3.316, 7.091], [1.081, 4.421, 7.091], [-6.488, 6.631, 7.091], [-2.163, 7.736, 7.091], [0.0, 0.0, 7.091], [-1.432, 5.168, 7.022], [2.894, 6.273, 7.022], [-4.676, 8.484, 7.022], [-5.757, 4.063, 7.022], [-9.001, 7.379, 7.022], [0.35, 6.989, 7.022], [-0.731, 2.568, 7.022], [-8.301, 4.779, 7.022], [-3.975, 5.884, 7.022], [3.594, 3.674, 7.022]]}}], "notes_on_the_results": {"notes": ["in the first cell, the atoms of the sheet's lowest plane lie from 1.82 to 2.59 Å over the contact's top plane, and the barriers are means over places that differ by up to 0.26 eV", "in the second cell, the atoms of the sheet's lowest plane lie from 1.83 to 2.60 Å over the contact's top plane, and the barriers are means over places that differ by up to 0.26 eV", "a bond in the sheet has changed by over 10%, so the barriers only say where the free sheet's edges would lie"]}, "run_times": ["starting structure from the learned potential PET-MAD, 2 runs (78 to 93 atoms): 42 to 79 s each on 16 vCPUs (AMD EPYC, Intel Xeon).", "r²SCAN+rVV10 relaxation in our DFT code, 2 runs (78 to 93 atoms): 1,664 to 2,156 s each on 16 vCPUs (Intel Xeon).", "r²SCAN+rVV10 single point in our DFT code, 2 runs (78 to 93 atoms): 58 to 73 s each on 60 vCPUs (AMD EPYC).", "r²SCAN+rVV10 single points on the whole and its two parts in our DFT code, 2 runs (78 to 93 atoms): 140 to 273 s each on 16 vCPUs (AMD EPYC)."]}